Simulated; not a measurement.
{"formula": "GaGeSbSe", "space_group": "P3m1", "property": "electronic permittivity and Born charges", "method": {"name": "HSE06 perturbation theory, with the ions held, on the structure from r²SCAN+rVV10", "program": "dft", "known_error": "In our tests of HSE06 on 19 crystals without moments, the electronic permittivity was typically 2% from the measured one, and at worst 35% too low."}, "notes": ["The indices and the reflectance, at normal incidence, hold well below the gap and above the vibrations, and the polarisability is by Clausius and Mossotti's relation. A single permittivity is a mean over directions, and the single index and the reflectance follow from the mean electronic permittivity. The principal indices are listed lowest first, and the birefringence is their spread.", "Tensors have x along a and y in the plane of a and b, and a Born tensor is that of the atom at its site's listed position, with a row for each direction of the field.", "The structure's stability wasn't tested in HSE06.", "The values leave out spin–orbit coupling."], "caution": "Some of these results are doubtful; see the notes after them.", "values": {"electronic_permittivity": 10.1, "refractive_index": 3.17, "principal_refractive_indices": [2.906, 3.3, 3.3], "birefringence": 0.393, "reflectance_below_the_gap": 0.271, "electronic_polarisability_Å3_per_formula_unit": 19.6, "electronic_permittivity_tensor": [[10.9, 0, 0], [0, 10.9, 0], [0, 0, 8.45]], "born_charges_e": [{"site": "Ga", "mean": 2.11, "tensor": [[2.6, 0, 0], [0, 2.6, 0], [0, 0, 1.11]]}, {"site": "Ge", "mean": 0.28, "tensor": [[0.49, 0, 0], [0, 0.49, 0], [0, 0, -0.13]]}, {"site": "Sb", "mean": -0.25, "tensor": [[-0.35, 0, 0], [0, -0.35, 0], [0, 0, -0.06]]}, {"site": "Se", "mean": -2.14, "tensor": [[-2.75, 0, 0], [0, -2.75, 0], [0, 0, -0.92]]}]}, "structure": {"cell": {"a": 3.956, "c": 8.052}, "sites": [["Ga", "1a", 0, 0, 0], ["Ge", "1a", 0, 0, 0.3001], ["Sb", "1b", "1/3", "2/3", 0.4577], ["Se", "1c", "2/3", "1/3", 0.8701]], "relaxed_in": "r²SCAN+rVV10", "starting_structure": "a calculated one from the Alexandria database"}, "ground_state": {"method": "r²SCAN+rVV10", "program": "dft", "energy_above_hull_meV_per_atom": 73, "magnetic_order": "none"}, "notes_on_the_results": {"notes": ["Those differ slightly, which adds to the error of any difference between the runs, and can by itself fail a check.", "The field's first k-mesh was too coarse, so HSE06's response is from a finer one.", "Where the gap without exact exchange is narrow or closed, as it is here, HSE06's electronic permittivity can be far off.", "The remaining notes are on the crystal's structure and ground state.", "In r²SCAN+rVV10, a gap as narrow as this crystal's is often half the real one, or less."]}, "run_times": {"this_property": ["HSE06 single point (4 atoms, 72 k-points): 10 s on 16 vCPUs (AMD EPYC).", "HSE06 DFPT permittivity and Born charges with their ground state (4 atoms, 72 k-points): 4.0 min on 16 vCPUs (Intel Xeon).", "HSE06 DFPT permittivity and Born charges with their ground state (4 atoms, 375 k-points, further k-points of its own for the field's response): 2.6 min on 32 vCPUs (Intel Xeon).", "Together these used 2.5 vCPU-hours."]}}